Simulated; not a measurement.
{"formula": "Cs3K2HgF9", "space_group": "P-3m1", "property": "magnetic ordering temperature, exchange couplings and magnons", "method": {"name": "r²SCAN fit to collinear orders' energies, with a classical Monte Carlo", "program": "The DFT code and UppASD 6.0.2", "known_error": "Our tests had too few crystals with such spins to give its error."}, "notes": ["The couplings are from the energies of collinear orders, with the relaxed crystal held. 6 runs were made, in cells of up to 30 atoms. The k-meshes have 36 points.", "The Curie–Weiss temperature is much rougher than an ordering temperature, and can have the wrong sign where couplings compete.", "With the same couplings, quantum spins S would have mean-field and Curie–Weiss temperatures (S + 1)/S times as large as these classical ones.", "The values leave out spin–orbit coupling.", "The remaining notes are on the crystal's structure and ground state.", "r²SCAN can choose the wrong magnetic order, or give one to a crystal that really has none."], "caution": "Some of these results are doubtful; see the notes after them.", "structure": {"cell": {"a": 6.743, "c": 8.212}, "sites": [["Cs", "1a", 0, 0, 0], ["Cs", "2d", "1/3", "2/3", 0.2692], ["K", "2d", "1/3", "2/3", 0.8133], ["Hg", "1b", 0, 0, 0.5], ["F", "3e", 0.5, 0, 0], ["F", "6i", 0.1449, 0.8551, 0.6485]], "relaxed_in": "r²SCAN", "starting_structure": "a calculated one from the Alexandria database"}, "values": {"curie_temperature_K": null}, "ground_state": {"method": "r²SCAN", "program": "dft", "energy_above_hull_meV_per_atom": 18, "magnetic_order": "ferromagnetic"}, "notes_on_the_results": {"notes": ["The fit is too poor for any of the figures below to be given as a value. Such a misfit comes from couplings of more than two spins, from orbitals that are filled differently in different orders, or from longer couplings than could be fitted.", "No d or f shell in it has a moment of over 0.25 μB, so the model takes the atoms with the largest moments for its spins. Such moments needn't act as rigid spins, so its temperatures may be far off.", "They are fitted to E = −Σ J e·e over pairs of unit vectors, so a positive J favours parallel spins. There are 2 couplings, out to 8.2 Å, which take in those of longer bonds. Of the couplings, 1 is too small to tell from none, and taken as none. The fit misses the energies by 1.7 meV per spin, where those energies span 4.9 meV per spin. The spins are Hg 2.0 μB, as their shares of the net moment when all are parallel.", "The chief couplings in meV, each with the first atom's number of such neighbours: Hg–Hg +1.44 (2 at 8.21 Å).", "All of one atom's couplings add up to: Hg +2.88 meV.", "In the model this order is stable against every small turn, so no spiral, canting or other order lies lower.", "In a classical Monte Carlo (UppASD) it orders at 0.34 K, against 11 K in mean field. Its couplings of over a twentieth of the strongest join the spins only into chains. The Monte Carlo's figure then rests on what little holds the order together, and on the shape of the sample that was simulated, so it isn't given as a value. Whether and where the real crystal orders would also depend on quantum fluctuations and on the anisotropy, which is left out. The Curie–Weiss temperature is +11 K for these classical spins.", "Magnons, by UppASD's linear spin-wave theory without anisotropy: their band is 5.8 meV wide, and the long waves depend too much on distant couplings to be settled.", "The remaining notes are on the crystal's structure and ground state.", "In r²SCAN, a gap as narrow as this crystal's is often half the real one, or less."]}, "run_times": {"this_property": ["r²SCAN single point, 6 runs (30 atoms, 36 k-points, spin-polarised): 10 to 44 s each on 16 vCPUs, summing to 2.1 min.", "UppASD, classical Heisenberg Monte Carlo temperature scan with the model's ground state and spin waves (1 spin and 1 coupling per cell, supercells of some thousands of spins): 19 s on 16 vCPUs (Intel Xeon).", "Together these used 39 vCPU-minutes."]}}